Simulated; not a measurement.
{"formula": "TlPb4Sb3O13", "space_group": "R3m", "property": "Mössbauer parameters", "of": {"nucleus": "121Sb"}, "method": {"name": "r²SCAN", "program": "dft", "known_error": "In our tests its isomer shifts missed 16 measured ones by 0.5 mm/s on average, and its quadrupole couplings missed 83 measured ones of various elements, three of them Sb's, by 10% in the median."}, "notes": ["The parameters are for atoms at rest. Velocities are for the γ ray of 37.13 keV. The coupling is eQVzz, for the ground level's tabulated quadrupole moment Q of −543 mb (Stone, IAEA, INDC(NDS)-0833, 2021).", "The isomer shift is against InSb, from the density at the nucleus by a straight line that is fitted to the measured shifts of 16 sites. In our tests that line put InSb itself at +0.47 mm/s, and not at zero. How well it ranks similar crystals hasn't been tested.", "Spin–orbit coupling is left out, which can move the gradients at and beside Tl, Pb and Sb. In our tests it moved some heavy elements' by next to nothing, and Bi's in Bi₂Se₃ by over half.", "The remaining notes are on the crystal's structure and ground state.", "The gap in r²SCAN is typically 20 to 30% too narrow, by our tests.", "With spin–orbit coupling a gap in r²SCAN is usually too narrow, so it needn't be nearer the real one than the gap without."], "values": {"sites": {"Sb": {"isomer_shift_mm_per_s": 8.08, "quadrupole_coupling_mm_per_s": 5.16, "Vzz_1e21_V_per_m2": -11.8, "asymmetry": 0.03, "Vzz_axis": "towards a neighbouring O"}}}, "structure": {"cell": {"a": 7.558, "c": 18.533}, "sites": [["Tl", "3a", 0, 0, -0.0001], ["Pb", "3a", 0, 0, 0.4975], ["Pb", "9b", 0.1677, 0.8323, 0.3343], ["Sb", "9b", 0.1663, 0.8337, 0.8337], ["O", "3a", 0, 0, 0.6197], ["O", "9b", 0.1311, 0.8689, 0.1819], ["O", "9b", 0.147, 0.853, 0.9381], ["O", "9b", 0.1839, 0.8161, 0.7283], ["O", "9b", 0.203, 0.797, 0.4858]], "relaxed_in": "r²SCAN", "starting_structure": "a guess, made by putting other elements into another crystal's structure, and relaxing or resizing it with learned potentials"}, "ground_state": {"method": "r²SCAN", "program": "dft", "energy_above_hull_meV_per_atom": 0, "magnetic_order": "none"}, "notes_on_the_results": {"notes": ["By Löwdin's projections, Sb's valence shell holds 0.99 s and 1.76 p electrons, of which the p orbital along the axis of Vzz holds 0.60 electrons, and the two across it 0.58 each on average. These counts move charge from anions to cations, so they compare only between sites with like neighbours, and to about 0.03 electron. In our tests an imbalance of under 0.2 electron followed the gradient poorly. In a few test crystals an s electron was worth about −19 mm/s of shift, and a p electron +1."]}, "run_times": {"this_property": ["r²SCAN single point with electric field gradients (21 atoms, 5×5×5 k-mesh): 44 s on 4 vCPUs (Intel Xeon).", "r²SCAN single point (21 atoms, 5×5×5 k-mesh): 49 s on 4 vCPUs (Intel Xeon).", "Together these used 6.2 vCPU-minutes."]}}